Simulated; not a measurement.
{"formula": "SrCa2V2O8", "space_group": "R-3m", "property": "refractive index and optical absorption", "method": {"name": "r²SCAN by independent particles, moved to HSE06's gap, without excitons, local fields, phonons or spin–orbit coupling", "program": "dft", "known_error": "In our tests on 54 crystals with direct gaps over 1.2 eV, it missed the refractive index measured below the gap by 3% on average, while Abbe numbers were about a quarter too high, and absorption near the edge was often only half the measured."}, "notes": ["The onsets share the error of HSE06's gap. In our tests on 35 oxides of early transition metals to which it gave over 4 eV, HSE06's gap was always wider than the measured one, mostly an edge of absorption, by 1.0 eV on average.", "Coordinates of k are in the reciprocal axes of the conventional cell.", "The remaining notes are on the crystal's structure and ground state.", "In our tests on thirteen oxides of pentavalent V, the gap in r²SCAN was from 13% narrower than the measured one to 30% wider, and more often wider."], "values": {"refractive_index_at_long_wavelengths": 1.99, "electronic_permittivity": 3.94, "refractive_index_at_589_nm": 2.03, "refractive_index_at_589_nm_by_polarisation": {"across c": 2.02, "along c": 2.05}, "birefringence_at_long_wavelengths": 0.027, "birefringence_at_589_nm": 0.029, "abbe_number": 30, "onset_of_direct_absorption_at_1_per_μm_eV": 5.32, "onset_above_band_gap_eV": 0.25, "onset_of_direct_absorption_at_10_per_μm_eV": 5.39, "direct_absorption_at_589_nm_per_μm": 0, "efficiency_of_an_ideal_solar_cell_0.5_μm_thick_by_direct_absorption_percent": 0.0}, "structure": {"cell": {"a": 5.526, "c": 19.248}, "sites": [["Sr", "3a", 0, 0, 0], ["Ca", "6c", 0, 0, 0.1989], ["V", "6c", 0, 0, 0.4066], ["O", "6c", 0, 0, 0.3181], ["O", "18h", 0.1658, 0.8342, 0.1039]], "relaxed_in": "r²SCAN", "starting_structure": "a calculated one from the Open Quantum Materials Database"}, "ground_state": {"method": "r²SCAN", "program": "dft", "energy_above_hull_meV_per_atom": 1, "magnetic_order": "none"}, "notes_on_the_results": {"notes": ["Every transition is moved up by 1.22 eV, which makes the least direct gap 5.32 eV, as in HSE06. The band gap in HSE06 is 5.07 eV, and without phonons nothing is absorbed between the two.", "The transition across r²SCAN's least direct gap, at a point near k = (0.39, 0, 1.18), is weak: its Kane energy 2|p|²/m is 0.26 eV, as a mean over polarisations (0.38 across c and 0.00 along c). The first transition at that point whose mean Kane energy is 1 eV or more lies 1.75 eV higher. But absorption is strong just above that gap, so the transition across the least direct gap doesn't describe the edge.", "Some polarisation reaches 1 per μm at 5.32 eV, and at 5.42 eV all of them do, a spread of 0.10 eV. By axis, it is first reached at 5.32 eV across c and 5.42 eV along c.", "Up to 12 eV, the mean ε₂, smoothed by 0.1 eV, has peaks of 6.1 at 5.8 eV, 5.6 at 7.4 eV and 6.9 at 9.3 eV."]}, "run_times": {"this_property": ["HSE06 single point with band energies (13 atoms, 36 k-points, bands at 4 k-points): 15 s on 16 vCPUs (AMD EPYC).", "r²SCAN single point with independent-particle optics (13 atoms, 108 k-points, 115 bands, k·p interpolation between the k-points): 39 s on 4 vCPUs (AMD EPYC).", "r²SCAN single point with independent-particle optics (13 atoms, 108 k-points, 1 k-point for the optics, 48 empty bands): 9 s on 4 vCPUs (AMD EPYC).", "Together these used 7.2 vCPU-minutes."]}}